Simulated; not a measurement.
{"formula": "Ba2Nb6O15(TeO3)2", "space_group": "C2/m", "property": "phonon spectrum", "method": {"name": "harmonic phonons by finite displacements in r²SCAN", "program": "Our DFT code for the forces and phonopy 4.13 for the interpolation, with our own scripts for the force constants and sums", "known_error": "In our tests of r²SCAN, 11 of 136 crystals with a measured structure had an imaginary mode, and in 7 crystals whose lowest mode was at 20i to 73i cm⁻¹, VASP's lay within 9 cm⁻¹ of it."}, "notes": ["The force constants are from frozen waves at 6 distinct wavevectors, on a superlattice that is at least 11 Å across.", "The LO–TO splitting is from Born charges and ε∞ found by perturbation theory in our DFT code with r²SCAN.", "The optical frequencies at Γ are without the shift of the longitudinal modes.", "The zone's boundary is listed only where a wave doubles the cell.", "The dispersion's lines are in the reciprocal axes of the conventional cell, and run from Γ up to the wave that doubles the primitive cell. A point with * is interpolated, which is least sure for the lowest branches, and can make a real mode imaginary. At ζ = 0 the longitudinal modes have their shift for that direction. A mode with * that lies below the lowest calculated one may be the interpolation's own error. Only the lowest and the highest modes are listed, and … stands for the rest.", "A negative frequency is an imaginary one.", "Wavevectors q are in the reciprocal axes of the conventional cell.", "The values leave out spin–orbit coupling.", "The remaining notes are on the crystal's structure and ground state.", "The gap in r²SCAN is typically 20 to 30% too narrow, by our tests."], "caution": "Some of these results are doubtful; see the notes after them.", "values": {"has_imaginary_modes": true, "most_imaginary_frequency_cm-1": -45, "most_imaginary_at": "q = (1, 0, 1/2)", "highest_frequency_cm-1": 963, "optical_frequencies_at_gamma_cm-1": [-28, 38, 56, 56, 64, 71, 83, 84, 88, 92, 103, 103, 107, 108, 109, 112, 115, 116, 118, 126, 137, 141, 142, 155, 156, 166, 186, 193, 200, 200, 215, 221, 230, 238, 248, 248, 252, 255, 257, 274, 274, 276, 285, 286, 296, 308, 313, 313, 320, 325, 330, 342, 347, 365, 372, 374, 378, 378, 381, 395, 399, 405, 413, 417, 427, 445, 473, 481, 494, 522, 525, 537, 541, 556, 600, 603, 610, 617, 631, 648, 651, 662, 673, 738, 740, 825, 884, 911, 942, 957], "highest_longitudinal_frequency_at_gamma_cm-1": 962, "frequencies_at_zone_boundary_cm-1": {"q = (1, 0, 1/2)": [-45, -26, 16, 44, 46, 49, 60, 66, 68, 72, 74, 82, 88, 90, 100, 101, 107, 114, 115, 116, 118, 119, 131, 140, 142, 151, 160, 174, 176, 178, 193, 206, 209, 217, 227, 233, 240, 248, 250, 254, 256, 268, 270, 286, 287, 293, 293, 304, 311, 312, 313, 313, 332, 332, 350, 355, 365, 365, 366, 376, 389, 392, 393, 400, 404, 416, 425, 440, 447, 481, 492, 493, 534, 534, 536, 540, 595, 600, 608, 618, 636, 648, 652, 657, 668, 737, 739, 771, 855, 906, 908, 946, 960], "q = (1, 0, 0)": [-33, -32, -25, 29, 50, 60, 63, 63, 64, 75, 81, 82, 83, 92, 93, 100, 102, 109, 110, 111, 114, 124, 129, 147, 149, 161, 165, 170, 175, 180, 198, 209, 224, 228, 235, 238, 239, 240, 245, 247, 252, 279, 280, 281, 283, 294, 297, 301, 306, 308, 313, 323, 328, 345, 353, 358, 362, 367, 376, 376, 386, 391, 394, 401, 406, 414, 421, 424, 447, 475, 481, 500, 506, 535, 542, 558, 596, 607, 610, 611, 628, 649, 651, 652, 664, 735, 740, 798, 826, 921, 924, 938, 959], "q = (0, 0, 1/2)": [-27, 34, 46, 50, 55, 56, 63, 63, 70, 84, 86, 87, 87, 97, 98, 101, 103, 105, 108, 113, 115, 118, 125, 142, 146, 148, 155, 159, 166, 176, 191, 193, 221, 222, 227, 228, 235, 236, 255, 258, 261, 273, 274, 282, 285, 292, 301, 303, 307, 308, 314, 316, 324, 338, 356, 359, 369, 377, 378, 379, 380, 384, 397, 398, 402, 414, 415, 431, 447, 481, 493, 512, 535, 537, 541, 549, 600, 600, 603, 613, 624, 648, 651, 660, 662, 683, 736, 741, 884, 899, 909, 942, 963], "q = (1/2, 1/2, 0)": [-25, 35, 56, 63, 66, 70, 72, 78, 82, 86, 97, 99, 104, 106, 111, 113, 123, 125, 125, 132, 135, 138, 146, 164, 166, 168, 174, 175, 180, 192, 193, 207, 209, 216, 223, 228, 245, 251, 259, 259, 260, 262, 272, 277, 285, 293, 298, 300, 306, 307, 316, 324, 332, 333, 335, 335, 356, 369, 373, 375, 392, 393, 400, 403, 405, 407, 413, 418, 432, 489, 502, 508, 515, 535, 558, 561, 577, 581, 602, 628, 639, 658, 661, 662, 666, 734, 736, 829, 840, 903, 907, 927, 946], "q = (1/2, 1/2, 1/2)": [8, 41, 56, 63, 64, 71, 74, 77, 78, 84, 92, 96, 103, 107, 113, 116, 122, 125, 125, 132, 141, 145, 149, 158, 165, 165, 168, 175, 181, 191, 200, 204, 213, 221, 227, 231, 242, 246, 247, 257, 260, 266, 268, 276, 282, 288, 289, 294, 312, 312, 321, 324, 328, 331, 341, 353, 354, 363, 369, 372, 380, 394, 395, 403, 408, 415, 416, 419, 432, 490, 502, 509, 515, 532, 552, 566, 577, 580, 603, 617, 641, 658, 661, 662, 671, 734, 736, 821, 847, 902, 908, 924, 947]}, "dispersion_cm-1": {"(ζ, 0, 0)": {"ζ = 0": [-28, 0, 0, 0, 38, 56, 64, 71, 72, 83, 88, 89, 103, 103, 107, 108, 109, "…", 826, 911, 927, 942, 957], "ζ = 1/2*": [-33, 17, 34, 38, 52, 55, 64, 67, 73, 80, 82, 85, 88, 94, 98, "…", 826, 915, 926, 940, 958], "ζ = 3/4*": [-36, -20, 29, 38, 51, 52, 56, 68, 69, 76, 82, 83, 86, 90, 94, "…", 826, 918, 925, 938, 959], "ζ = 1": [-33, -32, -25, 29, 50, 60, 63, 63, 64, 75, 81, 82, 83, 92, 93, "…", 826, 921, 924, 938, 959]}, "(0, ζ, 0)": {"ζ = 0": [-28, 0, 0, 0, 38, 57, 64, 69, 71, 83, 84, 92, 92, 103, 103, 107, 108, "…", 836, 884, 911, 942, 957], "ζ = 1/2*": [14, 42, 56, 62, 66, 69, 72, 81, 84, 88, 89, 96, 104, 105, 109, "…", 841, 903, 907, 928, 947], "ζ = 5/6*": [-52, 19, 33, 52, 62, 67, 69, 71, 79, 83, 85, 90, 93, 97, 99, "…", 828, 917, 917, 933, 957], "ζ = 1": [-33, -32, -25, 29, 50, 60, 63, 63, 64, 75, 81, 82, 83, 92, 93, "…", 826, 921, 924, 938, 959]}, "(0, 0, ζ)": {"ζ = 0": [-28, 0, 0, 0, 38, 56, 60, 64, 71, 83, 84, 88, 92, 103, 103, 107, 109, "…", 884, 901, 911, 942, 962], "ζ = 1/8*": [-28, 10, 14, 26, 39, 56, 60, 64, 72, 81, 86, 87, 92, 100, 104, "…", 884, 901, 911, 942, 962], "ζ = 1/4*": [-27, 20, 27, 43, 49, 56, 61, 64, 73, 79, 85, 86, 92, 96, 101, "…", 884, 900, 910, 942, 963], "ζ = 1/2": [-27, 34, 46, 50, 55, 56, 63, 63, 70, 84, 86, 87, 87, 97, 98, "…", 884, 899, 909, 943, 963]}}, "density_of_states": {"bin_width_cm-1": 50, "percent_of_modes": [2, 11, 11, 8, 8, 10, 8, 9, 6, 3, 4, 3, 4, 4, 2, 0, 1, 1, 3, 1], "percent_imaginary": 0.6}, "mean_frequency_cm-1": null, "zero_point_energy_meV_per_atom": null, "vibrational_entropy_J_per_K_mol_atoms": null, "isochoric_heat_capacity_J_per_K_mol_atoms": null}, "structure": {"cell": {"a": 16.757, "b": 5.705, "c": 9.645, "beta": 96.78}, "sites": [["Ba", "4i", 0.1393, 0, 0.5285], ["Nb", "4i", 0.0982, 0, 0.9155], ["Nb", "4i", 0.3234, 0, 0.8308], ["Nb", "4i", 0.4808, 0, 0.3369], ["Te", "4i", 0.2746, 0, 0.2493], ["O", "2a", 0, 0, 0], ["O", "4h", 0, 0.2788, 0.5], ["O", "4i", 0.2095, 0, 0.8496], ["O", "4i", 0.358, 0, 0.3975], ["O", "4i", 0.4183, 0, 0.7209], ["O", "8j", 0.0659, 0.2408, 0.7788], ["O", "8j", 0.145, 0.2489, 0.0535], ["O", "8j", 0.2183, 0.2407, 0.331]], "relaxed_in": "r²SCAN", "starting_structure": "a measured one from the Crystallography Open Database"}, "ground_state": {"method": "r²SCAN", "program": "our DFT code", "energy_above_hull_meV_per_atom": 0, "magnetic_order": "none"}, "notes_on_the_results": {"notes": ["There are imaginary modes at 5 of the 6 wavevectors that were calculated. The lowest calculated mode is 45i cm⁻¹ at q = (1, 0, 1/2). It has 90% of its kinetic energy on O. O moves furthest. So the crystal would distort at 0 K, unless zero-point motion prevents it. Heat can make such a structure stable, which harmonic phonons can't show.", "The sums over the modes don't count as values, since they need every mode to be real. With every imaginary mode, which is 0.6% of all, taken as a real one of the same size, the sums over the zone give a mean frequency of 340 cm⁻¹, a zero-point energy of 63.3 meV per atom, and at 298 K an entropy of 22.8 and a heat capacity of 19.4 J/(K·mol of atoms)."]}, "run_times": {"this_property": ["Our DFT code, r²SCAN single point, 240 runs: from 9 s (31 atoms, 48 k-points) to 80 s (62 atoms, 24 k-points) on 16 vCPUs, summing to 2.8 h.", "Our DFT code, r²SCAN DFPT permittivity and Born charges with their ground state (31 atoms, 36 k-points, further k-points of its own for the field's response): 57 s on 16 vCPUs (AMD EPYC).", "phonopy, phonon spectrum and thermal properties from given force constants (31 atoms): 15 s on 4 vCPUs (AMD EPYC).", "phonopy, phonon density of states from given force constants (31 atoms): 6 s on 4 vCPUs (AMD EPYC).", "phonopy, phonon dispersion from given force constants (31 atoms): 2 s on 4 vCPUs (AMD EPYC).", "Together these used 46 vCPU-hours."]}}